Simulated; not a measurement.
{"formula": "ScBC", "space_group": "P6_3/mmc", "property": "plasma frequency and Fermi velocity", "method": {"name": "r²SCAN", "program": "The DFT code and BoltzTraP2 26.3.1", "known_error": "In our tests on 28 metals, its plasma frequencies missed the measured ones by 13% in the median and were mostly too high, most of all in the magnets Fe and FeSn, at 1.7 and 2.6 times the measured."}, "notes": ["BoltzTraP2 interpolated the bands from 672 irreducible k-points. The sums over the Fermi surface are at 300 K, without spin–orbit coupling. The plasma frequency is Drude's, unscreened. All electrons are taken to have one mean free path λ, which isn't calculated. Correlations that make electrons heavier are left out."], "values": {"plasma_frequency_eV": 4.6, "rms_fermi_velocity_1e5_m_per_s": 7.83, "resistivity_times_mean_free_path_1e-16_ohm_m2": 18.6, "lowest_plasma_frequency_eV": 4.58, "highest_plasma_frequency_eV": 4.64, "resistivity_times_mean_free_path_along_best_axis_1e-16_ohm_m2": 17.0, "resistivity_times_mean_free_path_along_worst_axis_1e-16_ohm_m2": 19.5}, "structure": {"cell": {"a": 2.91, "c": 7.309}, "sites": [["Sc", "2a", 0, 0, 0], ["B", "2c", "1/3", "2/3", 0.25], ["C", "2d", "1/3", "2/3", 0.75]], "relaxed_in": "r²SCAN", "starting_structure": "a calculated one from the Materials Project"}, "ground_state": {"method": "r²SCAN", "program": "dft", "energy_above_hull_meV_per_atom": 45, "magnetic_order": "none"}, "notes_on_the_results": {"notes": ["The plasma frequency is 4.58 eV in the ab plane and 4.64 along c, with a root mean square of 4.60. On their own k-mesh, these sums have 0.12 states per eV and atom at the Fermi level.", "The resistivity times λ is 19.5 × 10⁻¹⁶ Ω m² in the ab plane and 17.0 along c, with a harmonic mean of 18.6."]}, "run_times": {"this_property": ["r²SCAN single point with band energies, 4 runs (6 atoms, 1,176 k-points): from 7 s (bands at 120 k-points) to 11 s (bands at 320 k-points) on 4 vCPUs (AMD EPYC), summing to 38 s.", "r²SCAN single point with band energies (6 atoms, 1,176 k-points, bands at 672 k-points): 4 s on 16 vCPUs (AMD EPYC).", "BoltzTraP2, band interpolation and Boltzmann transport, 3 runs (6 atoms, 4 bands): from 8 s (120 irreducible k-points) to 11 s (672 irreducible k-points) on 4 vCPUs (AMD EPYC), summing to 27 s.", "Together these used 5.4 vCPU-minutes."]}}